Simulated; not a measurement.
{"formula": "CoNiSb4", "space_group": "P2/m", "property": "optical response and colour of a metal", "method": {"name": "r²SCAN", "program": "dft", "known_error": "In our tests on 21 metals, its reflectance near 633 nm missed the measured one by 4 percentage points in the median, but by 19 to 28 in copper, TiN and AuAl₂, and in an earlier test by 38 in VN."}, "notes": ["The spectrum is that of independent particles, without local fields or spin–orbit coupling. The free electrons' damping isn't calculated, but taken as 0.1 eV. The transitions between bands are smeared by 0.1 eV, and their lifetimes, which would smooth peaks and dips, are left out.", "A reflectance is a flat surface's at normal incidence, and the colour is that of its mirror reflection in daylight. They and ε are means over polarisations. The film is free-standing and has that mean ε, and the sunlight is AM1.5G. The sphere is far smaller than the wavelength, and a value for a range is a mean over photon energy.", "The lowest plasmon is taken as the first energy at which ε₁ rises through zero with an ε₂ under 2, or under 5 if that zero is sharp. The strongest peak of energy loss can lie far higher. Over 8 eV ε₁ often grazes zero, so the plasmon can be many eV wide, and another zero could have counted. Its energy hasn't been tested against measurement.", "The remaining notes are on the crystal's structure and ground state.", "r²SCAN puts the magnetic metals Cr, Fe and Co too low in energy beside many of their compounds, so one that has been made can seem unstable, most of all where that element is among its competing phases."], "structure": {"cell": {"a": 5.288, "b": 3.71, "c": 6.323, "beta": 89.87}, "sites": [["Co", "1a", 0, 0, 0], ["Ni", "1h", 0.5, 0.5, 0.5], ["Sb", "2m", 0.2098, 0, 0.6444], ["Sb", "2n", 0.284, 0.5, 0.1377]], "relaxed_in": "r²SCAN", "starting_structure": "a calculated one from the Open Quantum Materials Database"}, "values": {"unscreened_plasma_energy_of_free_electrons_eV": 3.99, "least_unscreened_plasma_energy_over_polarisations_eV": 2.96, "polarisation_of_plasmon_and_onset": "in the direction in which the crystal conducts best", "lowest_plasmon_eV": 17.4, "interband_onset_eV": null, "reflectance_percent": {"450 nm": 57, "550 nm": 57, "633 nm": 57, "650 nm": 57}, "permittivity_at_633_nm": {"ε1": 13, "ε2": 33}, "interband_ε2": {"0.5 eV": 18, "0.75 eV": 17, "1 eV": 21, "1.25 eV": 23, "1.5 eV": 24, "2 eV": 33, "3 eV": 25, "5 eV": 8.0}, "colour_CIELAB": {"L*": 81, "a*": 0, "b*": 1, "C*": 1}, "sunlight_absorbed_by_an_opaque_piece_percent": 44, "daylight_through_a_10_nm_film_percent": 14, "width_of_hyperbolic_range_eV": 0.0, "absorption_of_a_small_sphere_in_water_um2_per_um3": {"400 to 700 nm": 8.9, "700 to 1350 nm": 3.7}, "mean_interband_ε2_from_800_to_2500_nm": 20}, "ground_state": {"method": "r²SCAN", "program": "dft", "energy_above_hull_meV_per_atom": 33, "magnetic_order": "none"}, "notes_on_the_results": {"notes": ["The free electrons' plasma energy is 3.99 eV (4.9 along b, 3.9 nearly perpendicular to the bc plane and 3.0 at 7° from c). The plasmon is given for light polarised in the direction in which the crystal conducts best. That polarisation's ε₁ first rises through zero at 1.16 eV, but with an ε₂ of 21 that is too damped to count as a plasmon. The lowest zero that is sharp, or has little loss, is the plasmon at 17.40 eV.", "Up to 8 eV, the mean ε₂ of the transitions between bands has a local peak of 33 at 2.0 eV. For light polarised in the direction in which the crystal conducts best, the ε₂ of the transitions between bands is already over 1 at 0.3 eV, the lowest energy that is looked at, so no onset is given. A clear window, in which it stays under 1 just above the plasmon, is looked for only where the plasmon lies under 5 eV.", "At 633 nm, depending on the polarisation, the reflectance runs from 56 to 58%, a contrast of 2 points.", "The absorption of a small sphere of it in water has no strong, clear peak between 0.5 and 5 eV, but rises to 63 μm² per μm³ by 5 eV. The sphere's plasmon needs ε₁ near −3.5 and a small ε₂.", "From 2.36 eV to 3.17 eV, ε₁ is negative for one polarisation and positive for another, and that is the widest of several such stretches. But to count as hyperbolic it has to be larger in size than ε₂ in both, and no such range is 0.05 eV wide. Within that stretch it comes nearest at 2.88 eV, where ε is −4.8 + 21i along b and 5.5 + 24i at 3° from a."]}, "run_times": {"this_property": ["r²SCAN single point with independent-particle optics (6 atoms, 480 k-points, 240-point k-mesh for the optics, 95 bands, k·p interpolation between the k-points): 74 s on 4 vCPUs (AMD EPYC)."]}}